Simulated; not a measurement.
{"formula": "BaAu2", "space_group": "P6/mmm", "property": "dilute substitutional solute", "of": {"solute": "Sn"}, "method": {"name": "r²SCAN supercell, relaxed in a fixed cell and corrected for its strain", "program": "dft", "known_error": "In pure non-magnetic metals, plain r²SCAN missed 22 measured heats of solution by 0.13 eV on average and up to 0.5, 32 changes of volume by 0.6 Å³ and up to 3.8, with transition metals' the worst, and 18 bindings with a vacancy by 0.07 eV and up to 0.2, and all three heats at saturation were 0.3 to 0.7 eV too high; no compound was checked."}, "notes": ["One atom of Sn took the place of one of Au or Ba in a supercell of 48 atoms that repeats every 9.7 Å, and the atoms were relaxed in the fixed cell. Each of two unlike sites was calculated.", "The values leave out spin–orbit coupling."], "caution": "Some of these results are doubtful; see the notes after them.", "values": {"replaces": "Au", "heat_of_solution_from_its_element_eV": -0.25, "chemical_potential_of_the_replaced_atom_for_that_heat_from_its_element_eV": -0.87, "heat_of_solution_at_saturation_eV": 0.6, "change_of_volume_Å3_per_solute_atom": 5.7}, "structure": {"cell": {"a": 4.841, "c": 4.196}, "sites": [["Ba", "1a", 0, 0, 0], ["Au", "2d", "1/3", "2/3", 0.5]], "relaxed_in": "r²SCAN", "starting_structure": "a measured one from the Crystallography Open Database"}, "ground_state": {"method": "r²SCAN", "program": "dft", "energy_above_hull_meV_per_atom": 0, "magnetic_order": "none"}, "notes_on_the_results": {"notes": ["Its heat of solution on Au is −0.25 eV, counted from grey Sn (space group Fd-3m), so dissolving it gives off heat. That is for the growth of the host that favours the solute most, with a chemical potential, counted from the element at 0 K, of −0.87 eV for Au, in equilibrium with solid Ba₃Au₅ (structure by analogy). The heat would be 0.85 eV on Ba, in the growth that favours each. So those differences needn't be site preferences. The Sn prefers the site of Au to that of Ba by 2.53 eV where the host is grown poorest in Au, and the site of Au to that of Ba by 0.38 eV where it is poorest in Ba. At saturation the heat on Au is 0.60 eV, with chemical potentials, counted from the elements at 0 K, of −0.70 eV for Sn and −0.73 eV for Au, in equilibrium with solid BaAuSn from OQMD. That heat depends on how stable solid BaAuSn really is, for which only a predicted structure was used. The higher the heat at saturation, the less dissolves. r²SCAN puts grey tin about 0.1 eV too low beside the metal, which raises a heat that is counted from it.", "With the Sn on Au, relaxing moves the nearest atoms: 3 Au by 0.07 Å inwards. The Sn stays on the site, and as nearest neighbours has 3 Au at 2.73 Å. By the cell's stress and the host's bulk modulus, each atom of Sn would swell the crystal by 5.7 Å³, or 20% of a mean atom's volume. This state has no moments, and no run started with one on the solute.", "On Ba the Sn would change the volume by −12.0 Å³, ends 0.65 Å off the site, and has 4 Au at 2.90 Å.", "No site between the atoms was calculated. Each cell was relaxed again after the Sn had been pushed 0.3 Å off its place, so that no symmetry could hold it. That lowered the cell's energy by 0.17 eV for the lone Sn on Ba, and the results above are for that form. A lower form may still have been missed. Zero-point motion and the entropy of vibrations are left out."]}, "run_times": {"this_property": ["Choice of a supercell: 3 s on 16 vCPUs (Intel Xeon).", "r²SCAN single point, 3 runs (3 atoms, 2,304 k-points): 10 to 11 s each on 4 vCPUs, summing to 32 s.", "r²SCAN single point, 3 runs (48 atoms, 144 k-points): 43 s to 5.2 min each on 16 vCPUs (AMD EPYC), summing to 7.0 min.", "r²SCAN relaxation in a fixed cell, 7 runs (48 atoms, 18 k-points): from 21 s (4 steps) to 3.2 min (10 steps) on 16 vCPUs (AMD EPYC), summing to 7.8 min.", "Together these used 4.0 vCPU-hours.", "Its runs, timed or not, include those on the perfect crystal, but not any shared ones behind its elements' energies and its competing phases."]}}